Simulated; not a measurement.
{"formula": "TlBO2", "space_group": "P4_1", "property": "point defect", "of": {"defect": "B vacancy", "site_is_one_of": [["B", "4a", 0.1376, 0.5386, 0.7349], ["B", "4a", 0.406, 0.4532, 0.8847]]}, "method": {"name": "r²SCAN supercell at one k-point, searched from several starting structures in PBEsol, corrected for its size, and set against HSE06's band edges", "program": "VASP 6.6.1, with our DFT code for the band edges and the permittivity, and pydefect 0.10.1 for the correction"}, "notes": ["Charges from +3 to −3 were calculated, in a supercell of 64 atoms whose images lie 10.5 Å apart. There, at one mean-value k-point, away from Γ, VASP relaxed 43 defect structures with PBEsol, and then, with r²SCAN, the best at each charge that the defect held. A relaxation stops, often at its first step in the second functional, once it is predicted to gain under 4 meV more in the first or 8 meV in the second, and that gain is counted. One that runs out of steps may have up to 50 meV left. The size correction (after Kumagai and Oba) uses a static permittivity of 12.2 to 14.6 by axis.", "The band edges are HSE06's, by our DFT code, 3.8 eV apart. Aligned by the mean electrostatic potential, HSE06's valence-band top lies 0.40 eV below r²SCAN's, and its conduction-band bottom 0.20 eV above r²SCAN's, whose gap is 3.19 eV with the supercell's settings. These values leave out spin–orbit coupling, which narrows the ground state's gap by 0.13 eV. Unless it is said below, a deep level stays put while those edges move, so its depth changes by that edge's shift.", "Only the nearest neighbours are listed, so longer bonds may be left out.", "The remaining notes are on the crystal's structure and ground state.", "The gap in r²SCAN is typically 20 to 30% too narrow, by our tests.", "With spin–orbit coupling a gap in r²SCAN is usually too narrow, so it needn't be nearer the real one than the gap without."], "caution": "Some of these results are doubtful; see the notes after them.", "structure": {"cell": {"a": 7.423, "c": 9.381}, "sites": [["Tl", "4a", 0.0253, 0.2624, 0], ["Tl", "4a", 0.2664, 0.732, 0.1598], ["B", "4a", 0.1376, 0.5386, 0.7349], ["B", "4a", 0.406, 0.4532, 0.8847], ["O", "4a", 0.0411, 0.4504, 0.2134], ["O", "4a", 0.212, 0.499, 0.8666], ["O", "4a", 0.2545, 0.5736, 0.622], ["O", "4a", 0.4614, 0.5149, 0.025]], "relaxed_in": "r²SCAN", "starting_structure": "a measured one from the Crystallography Open Database"}, "values": {"stable_charges": null, "transition_levels": null, "formation_energy_with_fermi_level_at_valence_band_top_eV": null, "formation_energy_with_fermi_level_in_mid_gap_eV": null}, "ground_state": {"method": "r²SCAN", "program": "our DFT code", "energy_above_hull_meV_per_atom": 0, "magnetic_order": "none"}, "notes_on_the_results": {"notes": ["The defect's levels aren't settled, since at a charge of +3, −2 and −3 the whole cell rearranged. Started from the same rearrangement, the perfect supercell gains nothing that matters in PBEsol, so the rearrangement is the defect's own, and reaches too far for this cell.", "The study goes on without counting those runs of the defect, so none of the numbers below is settled. That leaves no calculated state at a charge of +3, −2 and −3, though one there may be stable. It may lie far lower, so any formation energy below may be far too high, and any charge beyond those that were calculated is a guess. As the Fermi level rises through the gap, the defect's charge goes from +1 to 0, then −1. (+1/0) lies 1.23 eV above the valence-band top and 2.55 eV below the conduction-band bottom. (0/−1) lies 1.31 eV above the valence-band top and 2.48 eV below the conduction-band bottom.", "At a charge of −1, one Tl atom nearby moves 1.6 Å towards the site, and then has 3 O at 2.01 to 2.18 Å. At a charge of 0, with one unpaired electron and 70% of the atoms' spin on two O and one Tl, one O atom nearby moves 1.6 Å, and then has 3 Tl at 2.04 to 2.46 Å, while 3 other O atoms move 0.8 to 0.9 Å. At a charge of +1, one O atom nearby moves 1.8 Å away from the site, and then has 3 Tl at 2.02 to 2.46 Å, and two O have formed a bond of 1.48 Å.", "Formation energy, not settled: 2.23 eV with the Fermi level in mid-gap (1.58 eV at the valence-band top and 0.34 eV at the conduction-band bottom), under the conditions of growth that favour the defect most, with a chemical potential, counted from the element at 0 K, of −5.08 eV for B, in equilibrium with O₂ gas at 1000 K and 1 bar and solid Tl₃BO₃ from the Materials Project. Under the conditions that favour it least, it costs 2.10 eV more.", "At a charge of 0 the defect can capture an electron from the conduction-band bottom, which frees 2.48 eV. Its luminescence isn't settled, since its levels aren't, so these numbers are only for information. The atoms then move, by 21.0 amu^½ Å in mass-weighted distance, and give 0.58 eV to phonons, so the emission peaks at 1.90 eV. Of that relaxation, 0.32 eV is the correction for the cell's size, mostly for the ions' polarisation beyond it. The motion and its forces are only those within the cell. By the forces that set off that motion, the phonons' mean energy is 78 meV, and so the Huang–Rhys factor is 7.5. That makes the band 0.50 eV wide at half its height in the cold, and 0.53 eV at 300 K. The two states' parabolas cross 1.5 eV up, which is the classical barrier to capture without light. Any error in HSE06's gap passes into these energies.", "At a charge of +3, +2, +1, 0, −1, −2 and −3 at least one starting structure didn't settle, or rearranged the whole cell, and is left out. It didn't settle on every site, so a lower one may have been missed. At a charge of −1 or above, the vacancy's holes can bond the anions around it in many ways. So further starting structures brought those anions together, or moved one towards the empty site. The most promising new structures, if any, were also relaxed in r²SCAN, and count where it finds them clearly lower. A still lower one isn't ruled out. Not every starting structure settled in the search for a distortion that traps a hole at a charge of −1, so a lower state at a charge of 0 may have been missed.", "These further numbers aren't settled. States at a charge of +3, −2 and −3 aren't counted, since the whole cell rearranged. If they are counted, then by r²SCAN's own states, at +3, +1, 0, −1, −2 and −3, (+3/+1) lies 0.56 eV above the valence-band top, (−1/−3) lies 1.58 eV below the conduction-band bottom and the uncounted state at a charge of −2 misses being stable by 0.05 eV. At a charge of 0 the search for a trapped hole found one that is bound by 1.64 eV, but without the hole that structure relaxes in PBEsol to 0.45 eV below the counted one at −1. The distortion that traps the hole costs 0.54 eV, so that its light would peak at 1.60 eV."], "on_the_method": {"known_error": "This sort of defect wasn't checked systematically, but donors' levels deeper than 0.1 eV were 0.4 eV from measured ones on average, and anion vacancies' 0.6 eV; formation energies were 0.5 eV off for Schottky and Frenkel pairs, nearly all in halides, and a like calculation of neutral oxygen vacancies was 0.8 eV off."}}, "run_times": {"this_property": ["Our DFT code, r²SCAN single point (32 atoms, 72 k-points): 20 s on 16 vCPUs (Intel Xeon).", "Our DFT code, HSE06 single point with band energies (32 atoms, 18 k-points, bands at 2 k-points): 3.2 min on 16 vCPUs (Intel Xeon).", "Our DFT code, r²SCAN single point with band energies (32 atoms, 32 k-points, bands at 4 k-points): 38 s on 4 vCPUs (Intel Xeon).", "Our DFT code, r²SCAN DFPT Γ-point phonons, permittivity and Born charges with their ground state (32 atoms, 3×3×3 k-mesh, further k-points of its own for the field's response): 3.1 min on 16 vCPUs (Intel Xeon).", "Our DFT code, r²SCAN DFPT Γ-point phonons with their ground state (32 atoms, 72 k-points): 4.0 min on 16 vCPUs (Intel Xeon).", "pydefect, finite-size charge corrections, 58 runs: 2 to 5 s each on 4 vCPUs, summing to 2.6 min.", "Its runs, timed or not, include those on the perfect crystal, and any on an element, but not those behind its hull of competing phases."]}}